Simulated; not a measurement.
{"material": "amorphous Hf₄₆Zr₃₆Al₁₈ oxynitride with 13% N", "nominal_atomic_percent": {"Al": 6.44, "Hf": 16.47, "N": 8.35, "O": 55.86, "Zr": 12.89}, "how_its_cells_were_made": "The learned potential PET-MAD-S 1.6 cooled 6 melts of about 101 atoms (starting temperature 4300 to 4400 K) at 95 to 290 K/ps, with its pressure corrected to DFT's, to 45% of their starting temperature, and then to 300 K in a few ps. VASP, in r²SCAN+rVV10 without spin, then relaxed each glass's atoms and volume at 0 K. Springs kept the hot anions from pairing. So fast a quench leaves more disorder than a real glass has, and the composition may really crystallise or unmix.", "cell": "Number 5 of 6. One cell's values scatter about the glass's.", "atoms_in_the_cell": {"Al": 6, "Hf": 17, "N": 8, "O": 57, "Zr": 13}, "structure": {"method": "A learned potential's quench, last relaxed in r²SCAN+rVV10 by our DFT code.", "cubic_cell_side_angstrom": 10.637, "positions_angstrom": {"Al": [[4.53, 4.12, 5.14], [1.81, 9.05, 4.56], [8.11, 5.49, 0.16], [5.5, 0.5, 9.84], [3.24, 9.73, 7.57], [1.0, 0.17, 2.5]], "Hf": [[10.04, 2.93, 4.53], [3.07, 7.58, 1.89], [3.86, 1.06, 2.17], [2.65, 1.31, 5.38], [5.7, 8.12, 9.79], [8.14, 2.91, 9.22], [5.81, 5.77, 2.44], [7.86, 10.06, 7.47], [2.57, 4.43, 7.48], [0.27, 8.65, 7.12], [4.58, 4.78, 10.19], [8.43, 6.98, 8.3], [1.59, 7.06, 9.61], [7.72, 3.96, 6.34], [10.12, 7.81, 1.94], [7.02, 9.36, 2.05], [2.66, 9.85, 10.39]], "N": [[3.84, 0.94, 0.02], [1.26, 7.45, 0.92], [6.72, 8.37, 7.99], [0.76, 3.9, 3.3], [1.85, 8.86, 8.59], [7.33, 5.91, 6.66], [6.0, 3.09, 5.53], [9.89, 10.45, 6.45]], "O": [[4.24, 8.61, 6.6], [3.43, 3.08, 6.14], [1.7, 1.62, 1.55], [3.93, 5.78, 1.25], [5.73, 2.16, 2.56], [4.2, 5.39, 6.39], [0.82, 2.08, 5.8], [0.35, 9.32, 3.49], [3.17, 9.68, 1.68], [2.39, 0.17, 3.7], [6.1, 7.58, 4.96], [9.31, 1.36, 0.79], [3.28, 0.93, 7.5], [4.42, 9.73, 9.04], [5.37, 10.33, 3.1], [10.39, 1.15, 3.38], [9.26, 9.08, 8.76], [9.25, 6.25, 1.22], [1.41, 3.02, 8.35], [6.63, 3.38, 8.03], [9.28, 3.04, 7.45], [2.18, 6.12, 3.18], [2.02, 10.0, 6.08], [5.72, 7.74, 2.01], [0.68, 9.96, 0.94], [8.82, 9.14, 1.05], [7.26, 5.48, 3.64], [8.89, 0.97, 8.78], [9.91, 6.82, 3.72], [9.05, 7.89, 6.42], [3.77, 3.33, 0.85], [9.36, 4.72, 5.23], [0.94, 0.79, 9.48], [5.21, 6.28, 8.94], [10.59, 6.91, 8.44], [7.18, 10.24, 5.48], [3.33, 8.35, 3.91], [6.24, 0.66, 8.1], [7.45, 7.13, 10.19], [8.42, 5.06, 9.07], [8.36, 1.87, 5.12], [8.72, 3.69, 0.4], [1.28, 3.91, 0.53], [4.07, 3.28, 8.83], [1.1, 7.7, 5.53], [7.76, 0.53, 2.83], [3.29, 2.52, 3.63], [1.23, 5.07, 6.32], [3.62, 7.91, 10.51], [8.8, 3.18, 2.84], [4.45, 4.87, 3.59], [2.75, 5.46, 9.23], [6.34, 9.88, 0.18], [4.75, 0.67, 5.45], [8.23, 8.67, 3.58], [6.4, 4.87, 0.71], [6.66, 1.93, 10.36]], "Zr": [[0.74, 5.8, 4.56], [7.52, 2.26, 1.59], [2.68, 4.2, 2.41], [2.37, 2.4, 10.12], [9.18, 10.39, 4.47], [9.8, 10.38, 10.34], [4.95, 9.17, 4.8], [5.52, 6.88, 6.91], [8.15, 6.83, 4.82], [6.42, 1.36, 4.39], [5.05, 2.12, 7.3], [10.49, 3.0, 1.59], [0.04, 1.56, 7.65]]}}, "density": {"method": "The volume that VASP's r²SCAN+rVV10 gave after the learned potential's quench.", "known_error": "It was 4% from the measured density (root mean square) in 45 oxide glasses and dense films.", "g_per_cm3": 7.46}, "thermal_conductivity": {"method": "Calculated by the harmonic theory of Allen and Feldman, in r²SCAN+rVV10 without spin, by our plane-wave PAW DFT code. That relaxed the cell's atoms again at its volume, to 0.003 eV/Å, and found its force constants by perturbation theory, at 500 eV and Γ. They were interpolated to 4×4×4 wavevectors, with the long-ranged forces of the Born charges. A mode's diffusivity sums its couplings to the others by the heat flux, and we gave that sum's delta function a Gaussian's standard deviation of 1.2 meV, which is four spacings of the lower half of the modes. The modes have Bose–Einstein statistics, and the structure is frozen at every temperature. Anharmonicity, the long free paths of sound waves, any electrons' heat and a film's interfaces are left out.", "known_error": "It usually reads low, and it failed its check on films. For about 55 bulk oxide glasses at room temperature, it gave a median 0.8 of the measured value, and 0.65 to 1.1 for eight in ten. About a quarter of those were measured as diffusivities, which we multiplied by our own heat capacities. For 19 oxide and nitride films the median was 0.8 too, but that range was 0.5 to 1.6, and it predicted the changes between one laboratory's films no better than assuming none. In–Zn and In–Ga–Zn oxides read 0.45 to 0.75, and no oxide of Hf or Zr could be checked. Other temperatures are nearly unchecked, and the cold values can be much lower still, as Si₃N₄'s was at 100 K.", "at_300_k_w_per_m_k": 0.91, "along_x_y_and_z_at_300_k_w_per_m_k": [0.873, 0.893, 0.963], "by_temperature_w_per_m_k": {"100 K": 0.414, "150 K": 0.596, "200 K": 0.735, "250 K": 0.837, "300 K": 0.91, "400 K": 1.0, "500 K": 1.05, "600 K": 1.08}}, "dielectric_response": {"method": "Perturbation theory in r²SCAN+rVV10 by our DFT code, on a shifted 2×2×2 mesh, with the ions' part from the harmonic modes at Γ. One soft mode can dominate that part in a cell.", "known_error": "These weren't themselves checked against measurements. In 356 oxide cells both constants were a median 2% above those of a method in VASP, whose static constant erred by about 25% against measured oxides. That one was 1.6 to 1.8 times too high for five of nine films with much La or Zr, and only 0.4 to 0.6 of the four highest measured constants, those of Nb₂O₅, SrTa₂O₆, LaLuO₃ and a bismuth borate.", "electronic_dielectric_constant": 4.81, "static_dielectric_constant": 21.6, "mean_born_charges_e": {"Al": 3.07, "Hf": 4.95, "N": -3.08, "O": -2.52, "Zr": 5.05}}, "notes_on_the_results": {"remarks": ["1 of the 6 melts showed Bragg peaks at first, and ended amorphous only when cooled again, faster."]}, "run_times": ["r²SCAN+rVV10 relaxation, perturbation theory with a field and Allen–Feldman sums in our DFT code (101 atoms): 670 s on 16 vCPUs (AMD EPYC)."]}